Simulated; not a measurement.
{"formula": "KAsSe2", "space_group": "Cc", "property": "relaxed structure and ground state", "method": {"name": "r²SCANh", "program": "dft", "in_general": "The crystal is relaxed with density functional theory in a plane-wave PAW code, using r²SCANh, a hybrid of r²SCAN with a tenth of exact exchange, with spin. DFT starts from a learned potential's guess (PET-MAD or PET-OMat) where that lies near the starting structure, and from the starting structure too where the guess goes far. A few collinear magnetic orders are tried wherever a moment survives, and the relaxation keeps the starting symmetry unless such an order lowers it. All this is at 0 K, for perfectly ordered crystals, without zero-point energy, spin–orbit coupling, a Hubbard U or long-range dispersion forces. Here r²SCAN relaxes each crystal first and searches its magnetic orders. r²SCANh then relaxes it again on a coarser k-mesh, and its energy is corrected to the usual mesh by the change that r²SCAN shows between the two. That leaves an error of about 2 meV per atom in an insulator, and up to 20 in a metal. Where both functionals give a crystal no moments and a gap of over 0.15 eV, and r²SCAN shows that the coarser mesh displaces its structure, that is corrected in the same way.", "caveats": ["It is sometimes given in P1, a subgroup of this structure's Cc."]}, "values": {"volume_Å3_per_atom": 32.02, "density_g_per_cm3": 3.53, "formation_energy_eV_per_atom": -0.737, "band_gap_eV": 2.41, "least_direct_gap_eV": 2.48, "magnetic_order": "none"}, "structure": {"cell": {"a": 7.839, "b": 10.787, "c": 12.728, "beta": 107.79}, "sites": [["K", "4a", 0, 0.0175, 0], ["K", "4a", 0.0637, 0.2761, 0.76], ["As", "4a", 0.0124, 0.4261, 0.4423], ["As", "4a", 0.0714, 0.3498, 0.1757], ["Se", "4a", 0.3064, 0.4889, 0.2107], ["Se", "4a", 0.3462, 0.2198, -0.0002], ["Se", "4a", 0.3497, 0.046, 0.7459], ["Se", "4a", 0.3912, 0.1224, 0.4825]], "relaxed_in": "r²SCANh", "starting_structure": "a calculated one from the Materials Project", "before_relaxation": {"space_group": "Cc", "cell": {"a": 7.836, "b": 10.796, "c": 12.763, "beta": 107.81}, "sites": [["K", "4a", 0, 0.014, 0], ["K", "4a", 0.0596, 0.2744, 0.7615], ["As", "4a", 0.0119, 0.4261, 0.4442], ["As", "4a", 0.0746, 0.3511, 0.1783], ["Se", "4a", 0.3071, 0.4932, 0.2112], ["Se", "4a", 0.3431, 0.2189, 0.0012], ["Se", "4a", 0.3488, 0.0459, 0.7471], ["Se", "4a", 0.3921, 0.1241, 0.4842]]}}, "measured": ["Measured at an unlisted temperature: a = 7.750 Å, b = 10.576 Å, c = 12.627 Å and β = 107.87° (Sheldrick and Häusler, Zeitschrift für anorganische und allgemeine Chemie 561, 139, 1988; COD 1540955). The relaxed volume is 4.0% larger. In the measured cell, the relaxed fractional coordinates put every atom within 0.08 Å of its measured place."], "notes_on_the_results": {"notes": ["Relaxed KAsSe₂: space group Cc, 16 atoms in the primitive cell, 32.02 Å³ per atom, 3.53 g/cm³", "Neighbours: K1 has 7 Se (6 at 3.43 to 3.54 and 1 at 3.97 Å) and 1 As at 3.72 Å [1 more As at 4.17 Å]. K2 has 7 Se at 3.23 to 3.66 Å and 1 As at 3.92 Å [1 more As at 4.05 Å]. As1 and As2 have 3 Se at 2.30 to 2.46 Å and 1 K at 3.72 to 3.92 Å. Se1 and Se2 have 1 As at 2.30 to 2.31 Å and 4 K at 3.23 to 3.53 Å. Se3 has 2 As at 2.45 and 2.46 Å (96° apart) and 3 K (1 at 3.34, 1 at 3.39 and 1 at 3.54 Å). Se4 has 2 As at 2.44 and 2.45 Å (100° apart) and 3 K (1 at 3.49, 1 at 3.66 and 1 at 3.97 Å).", "Formation energy: −0.737 eV per atom, from bcc K (space group Im-3m), grey As (space group R-3m) and trigonal Se (space group P3_121).", "Magnetism: no moments.", "r²SCAN had relaxed the crystal to 32.00 Å³ per atom.", "Band gap (r²SCANh): 2.41 eV, indirect, from a point near k = (0, 0.35, 0) to a point near k = (0.02, 1, −0.17). The least direct gap is 2.48 eV, at a point near k = (0.02, 1, −0.17). On this structure r²SCAN's gap is 1.89 eV, and its least direct gap is 1.96 eV. Here k is in the reciprocal axes of the conventional cell."]}, "run_times": {"this_calculation": ["The learned potential PET-MAD, first guess at the structure, which DFT may not use (16 atoms): 12 s on 4 vCPUs (Intel Xeon).", "r²SCAN single point, 2 runs (16 atoms): 21 s (24 k-points, spin-polarised) and 38 s (12 k-points) on 4 vCPUs.", "r²SCAN single point, 2 runs (16 atoms, 75 k-points): 10 to 11 s each on 16 vCPUs (AMD EPYC).", "r²SCAN relaxation (16 atoms, 24 k-points, 7 steps): 27 s on 16 vCPUs (Intel Xeon).", "r²SCANh relaxation (16 atoms, 12 k-points, 8 steps): 1.8 min on 16 vCPUs (Intel Xeon).", "r²SCAN single point with band energies, 3 runs (16 atoms, 24 k-points): from 10 s (bands at 36 k-points) to 17 s (bands at 29 k-points) on 16 vCPUs, summing to 42 s.", "r²SCANh single point with band energies (16 atoms, 30 k-points, bands at 3 k-points): 46 s on 32 vCPUs (AMD EPYC).", "Together these used 82 vCPU-minutes."]}}